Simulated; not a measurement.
{"formula": "GeP", "space_group": "R-3m", "property": "Bader charges", "method": {"name": "r²SCAN+rVV10, with Bader's analysis of the density", "program": "our DFT code", "known_error": "In our tests on over 100 crystals, our DFT code's and VASP's mean charges of an element differed by 0.01 e in the median, and by about 0.3 e at most, in perchlorates, where our DFT code's match a calculation with all the electrons."}, "notes": ["A Bader charge is not an oxidation state: in a salt it's usually smaller, and in an alloy it also counts how the atoms share the space.", "Our own script averages the atoms' charges, and gives any maximum of the density on a bond between two like atoms of a non-metal or metalloid to those atoms.", "Electrons between the atoms, as in an electride, count as an atom's unless the density has a maximum there."], "caution": "The crystal's structure or ground state is in some doubt; see the notes after the results.", "values": {"mean_charges_e": {"Ge": 0.52, "P": -0.52}, "mean_basin_volumes_Å3": {"Ge": 17.8, "P": 25.9}}, "structure": {"cell": {"a": 3.626, "c": 23.023}, "sites": [["Ge", "6c", 0, 0, 0.0531], ["P", "6c", 0, 0, 0.2349]], "relaxed_in": "r²SCAN+rVV10", "starting_structure": "a calculated one from the Alexandria database"}, "ground_state": {"method": "r²SCAN+rVV10", "program": "our DFT code", "energy_above_hull_meV_per_atom": 18, "magnetic_order": "none"}, "notes_on_the_results": {"notes": ["The remaining notes are on the crystal's structure and ground state.", "The crystal lies 18 meV per atom above another structure of this formula, a measured one (COD 1562070) in space group C2/m.", "The ground state's bands, in r²SCAN+rVV10, touch or overlap only slightly, and that functional can close a real gap."]}, "run_times": {"this_property": ["Our DFT code, r²SCAN+rVV10 single point with Bader charges (4 atoms, 2,700 k-points): 29 s on 4 vCPUs (Intel Xeon)."]}}